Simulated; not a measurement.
{"material": "amorphous Al₅₀Sr₃₂Ti₁₈ oxide", "nominal_atomic_percent": {"Al": 20.58, "O": 58.85, "Sr": 13.17, "Ti": 7.41}, "how_its_cells_were_made": "The learned potential PET-MAD-S 1.6 cooled 6 melts of about 97 atoms (starting temperature 3400 to 4200 K) at 75 to 92 K/ps, with its pressure corrected to DFT's, to 45% of their starting temperature, and then to 300 K in a few ps. VASP, in r²SCAN+rVV10 without spin, then relaxed each glass's atoms and volume at 0 K. Springs kept the hot anions from pairing. So fast a quench leaves more disorder than a real glass has, and the composition may really crystallise or unmix.", "cell": "Number 1 of 6. One cell's values scatter about the glass's.", "atoms_in_the_cell": {"Al": 20, "O": 57, "Sr": 13, "Ti": 7}, "structure": {"method": "A learned potential's quench, last relaxed in r²SCAN+rVV10 by our DFT code.", "cubic_cell_side_angstrom": 11.088, "positions_angstrom": {"Al": [[1.24, 0.63, 9.92], [5.26, 1.16, 6.38], [3.6, 11.06, 0.1], [9.73, 4.34, 4.54], [4.45, 8.48, 9.61], [0.55, 7.88, 6.38], [2.32, 9.13, 1.86], [6.3, 4.73, 0.5], [6.06, 5.75, 8.6], [10.63, 1.73, 5.98], [1.1, 8.63, 10.23], [2.64, 7.38, 4.18], [1.59, 3.04, 8.05], [2.48, 1.9, 5.48], [10.75, 6.03, 9.83], [3.62, 10.38, 4.31], [1.89, 4.49, 3.6], [10.03, 2.13, 9.04], [8.55, 9.11, 3.12], [8.57, 4.45, 10.2]], "O": [[3.99, 10.26, 9.69], [8.55, 2.96, 9.32], [1.97, 10.13, 3.25], [1.09, 2.48, 6.43], [2.21, 4.43, 1.88], [7.04, 5.46, 10.12], [10.95, 0.63, 4.68], [3.78, 9.72, 1.21], [7.59, 10.02, 9.69], [8.56, 9.4, 1.41], [2.71, 4.4, 7.97], [7.18, 1.41, 2.57], [9.53, 2.82, 5.26], [1.74, 7.12, 7.4], [3.86, 2.16, 6.54], [0.14, 4.85, 3.81], [10.24, 9.43, 3.57], [1.38, 5.64, 10.02], [2.66, 2.98, 4.15], [10.67, 7.78, 9.84], [6.03, 0.99, 7.93], [9.98, 7.68, 6.91], [5.05, 10.74, 5.54], [9.42, 5.51, 8.72], [2.85, 5.69, 4.48], [5.6, 8.03, 10.83], [0.98, 7.78, 4.7], [9.88, 5.25, 0.08], [0.59, 9.65, 6.44], [10.65, 1.05, 10.26], [4.74, 4.13, 0.19], [7.17, 9.95, 3.84], [5.94, 4.23, 7.8], [2.39, 7.48, 2.44], [8.35, 7.36, 3.39], [7.61, 9.89, 6.98], [8.89, 5.32, 5.75], [7.69, 3.65, 0.65], [2.44, 0.16, 5.34], [9.89, 1.26, 7.51], [3.75, 8.63, 4.7], [4.44, 6.42, 8.84], [8.39, 4.35, 3.3], [7.15, 6.85, 7.7], [2.03, 0.79, 0.4], [0.89, 9.01, 0.85], [9.91, 2.28, 1.84], [6.09, 6.01, 4.73], [4.85, 1.16, 0.25], [1.05, 10.1, 9.28], [5.16, 8.93, 7.97], [6.27, 5.8, 1.88], [2.23, 1.59, 8.84], [4.65, 0.34, 3.19], [6.37, 1.89, 5.21], [2.7, 7.87, 9.9], [0.17, 3.39, 9.0]], "Sr": [[0.57, 3.48, 0.47], [3.9, 2.52, 1.94], [4.65, 2.56, 9.31], [3.66, 6.27, 0.79], [9.77, 9.94, 8.17], [6.07, 8.39, 5.71], [10.53, 10.98, 1.46], [10.93, 7.1, 2.57], [6.27, 10.34, 0.86], [7.98, 7.81, 10.72], [4.39, 4.51, 5.91], [7.78, 2.88, 6.98], [2.85, 10.16, 7.54]], "Ti": [[2.57, 6.14, 8.67], [0.61, 10.12, 4.61], [6.29, 0.49, 3.96], [8.31, 2.81, 2.17], [6.51, 10.25, 8.28], [8.83, 6.35, 7.2], [7.23, 5.91, 3.43]]}}, "density": {"method": "The volume that VASP's r²SCAN+rVV10 gave after the learned potential's quench.", "known_error": "It was 4% from the measured density (root mean square) in 45 oxide glasses and dense films.", "g_per_cm3": 3.56}, "thermal_conductivity": {"method": "Calculated by the harmonic theory of Allen and Feldman, in r²SCAN+rVV10 without spin, by our plane-wave PAW DFT code. That relaxed the cell's atoms again at its volume, to 0.003 eV/Å, and found its force constants by perturbation theory, at 500 eV and Γ. They were interpolated to 4×4×4 wavevectors, with the long-ranged forces of the Born charges. A mode's diffusivity sums its couplings to the others by the heat flux, and we gave that sum's delta function a Gaussian's standard deviation of 1.2 meV, which is four spacings of the lower half of the modes. The modes have Bose–Einstein statistics, and the structure is frozen at every temperature. Anharmonicity, the long free paths of sound waves, any electrons' heat and a film's interfaces are left out.", "known_error": "It usually reads low, and it failed its check on films. For about 55 bulk oxide glasses at room temperature, it gave a median 0.8 of the measured value, and 0.65 to 1.1 for eight in ten. About a quarter of those were measured as diffusivities, which we multiplied by our own heat capacities. For 19 oxide and nitride films the median was 0.8 too, but that range was 0.5 to 1.6, and it predicted the changes between one laboratory's films no better than assuming none. In–Zn and In–Ga–Zn oxides read 0.45 to 0.75, and no oxide of Hf or Zr could be checked. Other temperatures are nearly unchecked, and the cold values can be much lower still, as Si₃N₄'s was at 100 K.", "at_300_k_w_per_m_k": 0.81, "along_x_y_and_z_at_300_k_w_per_m_k": [0.79, 0.876, 0.765], "by_temperature_w_per_m_k": {"100 K": 0.424, "150 K": 0.578, "200 K": 0.683, "250 K": 0.757, "300 K": 0.81, "400 K": 0.879, "500 K": 0.92, "600 K": 0.944}}, "dielectric_response": {"method": "Perturbation theory in r²SCAN+rVV10 by our DFT code, on a shifted 2×2×2 mesh, with the ions' part from the harmonic modes at Γ. One soft mode can dominate that part in a cell.", "known_error": "These weren't themselves checked against measurements. In 356 oxide cells both constants were a median 2% above those of a method in VASP, whose static constant erred by about 25% against measured oxides. That one was 1.6 to 1.8 times too high for five of nine films with much La or Zr, and only 0.4 to 0.6 of the four highest measured constants, those of Nb₂O₅, SrTa₂O₆, LaLuO₃ and a bismuth borate.", "electronic_dielectric_constant": 3.06, "static_dielectric_constant": 12.1, "mean_born_charges_e": {"Al": 2.65, "O": -1.96, "Sr": 2.48, "Ti": 3.76}}, "run_times": ["r²SCAN+rVV10 relaxation, perturbation theory with a field and Allen–Feldman sums in our DFT code (97 atoms): 488 s on 16 vCPUs (AMD EPYC)."]}